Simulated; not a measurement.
{"formula": "In2Ta3Se6", "space_group": "P-6m2", "property": "one free layer's structure and bands, and the energy to peel it off the crystal", "method": {"name": "r²SCAN+rVV10", "program": "dft", "known_error": "In our tests its exfoliation energies lay within the wide scatter of measurements for three crystals and 35% under the one measurement for a fourth, and of gapless layers only graphene has been compared, whose work function it put 0.3 eV too low."}, "notes": ["The layer's values leave out spin–orbit coupling.", "The shortest contact between the crystal's layers is Se–Se.", "The layer was relaxed with about 14 Å of vacuum between its images, keeping its symmetry, and wasn't tested for distortions or unstable vibrations. Its cell is converged to about 0.3% by its stress, with any steps made between relaxations in fixed cells.", "The space group and the ground state are the bulk crystal's, as are the sizes of the errors in the later notes, though their warnings about the method hold for the layer too."], "caution": "Some of these results are doubtful; see the notes after them.", "values": {"exfoliation_energy_meV_per_Å2": 17.5, "exfoliation_energy_meV_per_atom": 17, "exfoliation_energy_from_a_better_stacking_meV_per_Å2": 26.2, "layer_band_gap_eV": 0.0, "layer_states_at_fermi_level_per_eV_per_atom": 0.29, "layer_work_function_eV": 5.5, "layer_magnetic_order": "none", "layer_thickness_between_outermost_nuclei_Å": 20.26, "layer_strain_when_freed_percent": 0.0, "layer_spacing_in_the_crystal_Å": 23.9, "shortest_contact_between_layers_Å": 3.64}, "structure": {"free_layer": {"layer_group_in_its_standard_setting": "p-6m2", "cell": {"a": 3.461, "b": 3.461, "gamma": 120.0}, "columns": ["element", "x", "y", "height_Å"], "atoms": [["In", 0.0, 0.0, -4.302], ["In", 0.0, 0.0, 4.302], ["Ta", 0.0, 0.0, -8.489], ["Ta", 0.0, 0.0, 0.0], ["Ta", 0.0, 0.0, 8.489], ["Se", 0.6667, 0.3333, -10.13], ["Se", 0.6667, 0.3333, -6.818], ["Se", 0.6667, 0.3333, -1.659], ["Se", 0.6667, 0.3333, 1.659], ["Se", 0.6667, 0.3333, 6.818], ["Se", 0.6667, 0.3333, 10.13]], "relaxed_in": "r²SCAN+rVV10"}, "bulk_crystal": {"cell": {"a": 3.461, "c": 23.899}, "sites": [["In", "2g", 0, 0, 0.1802], ["Ta", "1a", 0, 0, 0], ["Ta", "2g", 0, 0, 0.3553], ["Se", "2h", "1/3", "2/3", 0.0695], ["Se", "2h", "1/3", "2/3", 0.2853], ["Se", "2h", "1/3", "2/3", 0.4239]], "relaxed_in": "r²SCAN+rVV10", "starting_structure": "a calculated one from the Materials Project"}}, "ground_state": {"method": "r²SCAN+rVV10", "program": "dft", "energy_above_hull_meV_per_atom": 17, "magnetic_order": "none"}, "notes_on_the_results": {"notes": ["By an estimate from runs of rigid layers, the crystal would gain 8.6 meV/Å² by sliding its layers to another stacking.", "The remaining notes are on the crystal's structure and ground state.", "The crystal's relaxation moved far from the starting structure.", "Another structure of this formula, one built by analogy with a form of In₂Ta₃S₆, in space group R32, lies 14 meV per atom below the crystal."]}, "run_times": {"this_property": ["r²SCAN+rVV10 single point, 20 runs (11 atoms): from 8 s to 95 s (both of those: 768 k-points) on 16 vCPUs, summing to 14 min.", "r²SCAN+rVV10 single point, 2 runs (11 atoms, 256 k-points, cell with vacuum): 29 to 54 s each on 4 vCPUs (Intel Xeon).", "r²SCAN+rVV10 relaxation in a fixed cell, 2 runs (11 atoms, 256 k-points, cell with vacuum): 11 s (3 steps) and 16 s (4 steps) on 16 vCPUs (AMD EPYC).", "r²SCAN+rVV10 single point with band energies (11 atoms, 256 k-points, bands at 90 k-points, cell with vacuum): 19 s on 16 vCPUs (AMD EPYC).", "Together these used 4.1 vCPU-hours."]}}